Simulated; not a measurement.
{"formula": "GaAlN2", "space_group": "P-4m2", "property": "point defect", "of": {"defect": "Mg on Al's site"}, "method": {"name": "HSE06 supercell at one k-point, with the atoms held where r²SCAN left them after a search in PBEsol, and corrected for its size", "program": "VASP 6.6.1, with our DFT code for the band gap and the permittivities, and pydefect 0.10.1 for the correction", "known_error": "Only two deep acceptors' levels were checked, which were 0.06 and 0.13 eV deeper than measured; it binds localised holes less deeply than our study in r²SCAN, by up to 2 eV in the widest gaps."}, "notes": ["Charges from +1 to −1 were calculated, in a supercell of 72 atoms whose images lie 9.9 Å apart. There, at one mean-value k-point, away from Γ, VASP relaxed nine defect structures with PBEsol, and then, with r²SCAN, the best at each charge that the defect held. A relaxation stops, often at its first step in the second functional, once it is predicted to gain under 4 meV more in the first or 8 meV in the second, and that gain is counted. One that runs out of steps may have up to 50 meV left. The size correction (after Kumagai and Oba) uses a static permittivity of 8.8 to 8.9 by axis.", "Only the nearest neighbours are listed, so longer bonds may be left out.", "The remaining notes are on the crystal's structure and ground state.", "The gap in r²SCAN is typically 20 to 30% too narrow, by our tests."], "caution": "Some of these results are doubtful; see the notes after them.", "values": {"host_band_gap_eV": 4.17, "stable_charges": [0, -1], "further_charges_may_be_stable": true, "transition_levels": [{"charges": "0/-1", "above_valence_band_eV": 0.51, "below_conduction_band_eV": 3.65}]}, "structure": {"cell": {"a": 3.139, "c": 4.423}, "sites": [["Ga", "1a", 0, 0, 0], ["Al", "1c", 0.5, 0.5, 0.5], ["N", "2g", 0, 0.5, 0.2609]], "relaxed_in": "r²SCAN", "starting_structure": "a calculated one from the Open Quantum Materials Database"}, "ground_state": {"method": "r²SCAN", "program": "our DFT code", "energy_above_hull_meV_per_atom": 16, "magnetic_order": "none"}, "notes_on_the_results": {"notes": ["VASP then ran HSE06 on two of the defect's structures and on the perfect cell, with the atoms held. Those are the states that were stable in r²SCAN or might become so, and the hybrid hasn't tested any other charge. The valence-band top is the perfect cell's highest level, moved by r²SCAN's step from its k-point to the true top, and the gap of 4.2 eV is HSE06's by our DFT code.", "As the Fermi level rises through the gap, the defect's charge goes from 0 to −1. (0/−1) lies 0.51 eV above the valence-band top and 3.65 eV below the conduction-band bottom. No positive state was found to be stable in the gap (but no starting structure put a second hole into the first one's distortion).", "Counting from the valence-band top, the study from r²SCAN's energies, in the same gap, has (0/−1) at 0.80 eV. That study's energy at a charge of 0 isn't plain r²SCAN's, whose self-interaction tends to spread a carrier. The trapped hole's energy is taken from its orbital, as calculated in the same structure without that carrier.", "At a charge of −1, it has 4 N at 2.02 Å, where Al had 4 N at 1.89 Å. At a charge of 0, with one unpaired electron and 56% of the atoms' spin on one N, it has 4 N at 2.00 to 2.16 Å, where Al had 4 N at 1.89 Å.", "At a charge of 0 a carrier has a wide orbital, which in so small a cell gains up to 0.17 eV too much by exchange with itself, so it may be bound that much less. With self-interaction taken out, the study in r²SCAN traps a hole 0.80 eV from the valence-band top, at a charge of 0. Methods can differ by half an eV or more on such a carrier, even on one structure.", "HSE06 often makes so wide a gap too narrow, by a few tenths of an eV or, in the widest, by over 2 eV, so levels may lie further from one edge or both than is given, and one just inside the true gap may be missed.", "The remaining notes are on the crystal's structure and ground state.", "Another structure of this formula, one from the Materials Project in space group P3m1, lies 8 meV per atom below the crystal."]}, "run_times": {"this_property": ["Our DFT code, r²SCAN single point (4 atoms, 192 k-points): 4 s on 4 vCPUs (Intel Xeon).", "Our DFT code, HSE06 single point with band energies (4 atoms, 108 k-points, bands at 1 k-point): 6 s on 16 vCPUs (Intel Xeon).", "Our DFT code, r²SCAN single point with band energies (4 atoms, 567 k-points, bands at 4 k-points): 5 s on 4 vCPUs (Intel Xeon).", "Our DFT code, r²SCAN DFPT Γ-point phonons, permittivity and Born charges with their ground state (4 atoms, 192 k-points, further k-points of its own for the field's response): 11 s on 4 vCPUs (AMD EPYC).", "pydefect, finite-size charge corrections, 12 runs: 2 s each on 4 vCPUs (AMD EPYC), summing to 24 s.", "Its runs, timed or not, include those on the perfect crystal, and the semilocal search for the defect's structures."]}}